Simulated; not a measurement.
{"formula": "In3AsP2", "space_group": "Cc", "property": "point defect", "of": {"defect": "interstitial H"}, "method": {"name": "DD-RSH-CAM supercell at one k-point, with the atoms held where r²SCAN+rVV10 left them after a search in PBEsol, and corrected for its size", "program": "VASP 6.6.1, with our DFT code for the band gap and the permittivities, and pydefect 0.10.1 for the correction", "known_error": "Hydrogen's levels were 0.13 eV from measured ones on average in eight semiconductors."}, "notes": ["Charges from +3 to −1 were calculated, in a supercell of 48 atoms whose images lie 11.1 Å apart. There, at one mean-value k-point, away from Γ, VASP relaxed 21 defect structures with PBEsol, and then, with r²SCAN+rVV10, the best at each charge that the defect held. A relaxation stops, often at its first step in the second functional, once it is predicted to gain under 4 meV more in the first or 8 meV in the second, and that gain is counted. One that runs out of steps may have up to 50 meV left. The size correction (after Kumagai and Oba) uses a static permittivity of 13.4.", "Only its likeliest places were calculated, so a lower one may have been missed. Only the nearest neighbours are listed, so longer bonds may be left out.", "A shallow level's depth isn't the hybrid's own, since the model takes its mass and permittivity from the study in r²SCAN."], "caution": "The crystal's structure or ground state is in some doubt; see the notes after the results.", "structure": {"cell": {"a": 7.286, "b": 12.624, "c": 7.284, "beta": 109.45}, "sites": [["In", "4a", 0, 0.083, 0], ["In", "4a", 0.0097, 0.2459, 0.5008], ["In", "4a", 0.0118, 0.4124, 0.0086], ["As", "4a", 0.3821, 0.0842, 0.1275], ["P", "4a", 0.3819, 0.2517, 0.6285], ["P", "4a", 0.3825, 0.417, 0.1282]], "relaxed_in": "r²SCAN+rVV10", "starting_structure": "a calculated one from the Alexandria database"}, "values": {"host_band_gap_eV": 1.12, "stable_charges": [1, 0], "transition_levels": [{"charges": "+1/0", "above_valence_band_eV": 1.12, "below_conduction_band_eV": 0.0, "kind": "shallow donor"}]}, "ground_state": {"method": "r²SCAN+rVV10", "program": "our DFT code", "energy_above_hull_meV_per_atom": 2, "magnetic_order": "none"}, "notes_on_the_results": {"notes": ["VASP then ran DD-RSH-CAM on three of the defect's structures and on the perfect cell, with the atoms held. Those are the states that were stable in r²SCAN or might become so, and the hybrid hasn't tested any other charge. The valence-band top is the perfect cell's highest level, moved by r²SCAN's step from its k-point to the true top, and the gap of 1.1 eV is DD-RSH-CAM's by our DFT code. DD-RSH-CAM's share of exact exchange falls from 100% at short range to 10% at long range, which is the inverse of the crystal's electronic permittivity, and is half way between at 0.4 Å.", "As the Fermi level rises through the gap, the defect's charge goes from +1 to 0. (+1/0) is shallow: no deeper state of its electron was found, and a hydrogen-like model with a calculated band mass of 0.077 free-electron masses binds it by under 0.01 eV. No negative state was found to be stable in the gap (though the crossing (+1/−1) lies only 0.12 eV inside the conduction band).", "Counting from the valence-band top, the study from r²SCAN+rVV10's energies, in HSE06's gap of 1.1 eV, has (+1/0) shallow, under 0.01 eV from the conduction-band bottom by a hydrogen-like model.", "At a charge of +1, it has 1 P at 1.41 Å.", "The remaining notes are on the crystal's structure and ground state.", "At its size, the gap in r²SCAN+rVV10 is typically 20 to 40% too narrow, by our tests, and can be under half the real one."]}, "run_times": {"this_property": ["Our DFT code, r²SCAN DFPT permittivity and Born charges with their ground state (12 atoms, 5×5×5 k-mesh, further k-points of its own for the field's response): 3.8 min on 16 vCPUs (Intel Xeon).", "Our DFT code, RPA@r²SCAN dielectric matrix at one q-point with its ground state (12 atoms, 3 k-points, 1,318 empty bands, 150 eV screening cutoff): 2.4 min on 16 vCPUs (AMD EPYC).", "Our DFT code, DD-RSH-CAM single point (12 atoms, 60 k-points): 2.2 min on 16 vCPUs (AMD EPYC).", "Our DFT code, r²SCAN single point, 2 runs (12 atoms): 7 s (36 k-points) and 27 s (5×5×5 k-mesh) on 4 vCPUs.", "Our DFT code, r²SCAN single point with band energies, 2 runs (12 atoms): 12 s (4×4×4 k-mesh, bands at 4 k-points) and 39 s (80 k-points, bands at 129 k-points) on 4 vCPUs.", "Our DFT code, r²SCAN single point with band energies (12 atoms, 80 k-points, bands at 5 k-points): 8 s on 16 vCPUs (Intel Xeon).", "Our DFT code, HSE06 single point (12 atoms, 60 k-points): 3.5 min on 16 vCPUs (Intel Xeon).", "Our DFT code, r²SCAN DFPT Γ-point phonons, permittivity and Born charges with their ground state (12 atoms, 5×5×5 k-mesh, further k-points of its own for the field's response): 2.0 min on 16 vCPUs (AMD EPYC).", "pydefect, finite-size charge corrections, 23 runs: 2 to 3 s each on 4 vCPUs, summing to 53 s.", "Its runs, timed or not, include those on the perfect crystal, and the semilocal search for the defect's structures."]}}